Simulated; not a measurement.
{"formula": "C8H10Cl6Mo2O5S", "space_group": "P-1", "property": "Bader charges", "method": {"name": "r²SCAN+rVV10, with Bader's analysis of the density", "program": "our DFT code", "known_error": "In our tests on over 100 crystals, our DFT code's and VASP's mean charges of an element differed by 0.01 e in the median, and by about 0.3 e at most, in perchlorates, where our DFT code's match a calculation with all the electrons."}, "notes": ["Sites are numbered by element in the order of the structure's list, and are given only where an element's atoms differ by 0.05 e or more.", "A Bader charge is not an oxidation state: in a salt it's usually smaller, and in an alloy it also counts how the atoms share the space.", "Our own script averages the atoms' charges, and gives any maximum of the density on a bond between two like atoms of a non-metal or metalloid to those atoms."], "caution": "The crystal's structure or ground state is in some doubt; see the notes after the results.", "structure": {"cell": {"a": 8.688, "b": 8.715, "c": 12.265, "alpha": 79.44, "beta": 71.89, "gamma": 86.42}, "sites": [["Mo", "2i", 0.1053, 0.3365, 0.2445], ["Mo", "2i", 0.2972, 0.6324, 0.1676], ["H", "2i", 0.0647, 0.123, 0.6334], ["H", "2i", 0.1367, 0.0532, 0.9414], ["H", "2i", 0.2479, 0.056, 0.4489], ["H", "2i", 0.309, 0.12, 0.9699], ["H", "2i", 0.3294, 0.0766, 0.8291], ["H", "2i", 0.3204, 0.8675, 0.6617], ["H", "2i", 0.3767, 0.6664, 0.5283], ["H", "2i", 0.4421, 0.4036, 0.6553], ["H", "2i", 0.4872, 0.944, 0.69], ["H", "2i", 0.564, 0.2548, 0.2632], ["C", "2i", 0.1862, 0.1699, 0.597], ["C", "2i", 0.2432, 0.2683, 0.6531], ["C", "2i", 0.2485, 0.1192, 0.9048], ["C", "2i", 0.2898, 0.1331, 0.4936], ["C", "2i", 0.4002, 0.3285, 0.6092], ["C", "2i", 0.4468, 0.1926, 0.4463], ["C", "2i", 0.4431, 0.8443, 0.6663], ["C", "2i", 0.5005, 0.2896, 0.5062], ["O", "2i", 0.0357, 0.7503, 0.1815], ["O", "2i", 0.1127, 0.4969, 0.7626], ["O", "2i", 0.211, 0.2844, 0.8708], ["O", "2i", 0.2727, 0.2346, 0.241], ["O", "2i", 0.4635, 0.5332, 0.1738], ["S", "2i", 0.1202, 0.3273, 0.779], ["Cl", "2i", 0.0199, 0.8129, 0.8432], ["Cl", "2i", 0.0692, 0.787, 0.5787], ["Cl", "2i", 0.1447, 0.5147, 0.3648], ["Cl", "2i", 0.213, 0.4841, 0.0495], ["Cl", "2i", 0.3155, 0.8469, 0.2528], ["Cl", "2i", 0.3998, 0.798, 0.9894]], "relaxed_in": "r²SCAN+rVV10", "starting_structure": "a measured one from the Crystallography Open Database"}, "values": {"mean_charges_e": {"Mo": 2.18, "H": 0.08, "C": 0.01, "O": -1.08, "S": 3.22, "Cl": -0.51}, "charges_of_unlike_sites_e": {"H1": 0.12, "H2": 0.08, "H3": 0.08, "H4": 0.12, "H5": 0.08, "H6": 0.05, "H7": 0.08, "H8": 0.09, "H9": 0.03, "H10": 0.06, "C1": 0.0, "C2": -0.23, "C3": 0.35, "C4": 0.0, "C5": -0.02, "C6": 0.0, "C7": -0.02, "C8": -0.01, "O1": -1.39, "O2": -1.39, "O3": -1.24, "O4": -0.69, "O5": -0.7, "Cl1": -0.52, "Cl2": -0.52, "Cl3": -0.5, "Cl4": -0.47, "Cl5": -0.52, "Cl6": -0.51}, "mean_basin_volumes_Å3": {"Mo": 11.1, "H": 6.3, "C": 10.4, "O": 15.7, "S": 5.4, "Cl": 30.0}}, "ground_state": {"method": "r²SCAN+rVV10", "program": "our DFT code", "energy_above_hull_meV_per_atom": 192, "magnetic_order": "none"}, "notes_on_the_results": {"notes": ["The remaining notes are on the crystal's structure and ground state.", "In our tests on crystals of molecules, so narrow a gap in r²SCAN+rVV10 was typically 25 to 40% narrower than HSE06's."]}, "run_times": {"this_property": ["Our DFT code, r²SCAN+rVV10 single point with Bader charges (64 atoms, 60 k-points): 1.8 min on 16 vCPUs (Intel Xeon)."]}}